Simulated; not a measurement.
{"fragment": "Ti(N(CH3)2)2CpN", "formula": "TiC9H17N3", "abbreviations": {"Cp": "cyclopentadienyl, C5H5"}, "face": "TiN(100)", "about": "Part of a network of reactions for the thermal atomic layer deposition of TiN on itself. The slab was cut from the crystal at rev-vdW-DF2's lattice (a = 4.230 Å), and is 6.4 Å thick, with its lowest 50% of atoms held and N and Ti outermost. In rev-vdW-DF2 it had the lowest surface energy of 6 endings with the film's own formula, of 6 low-index faces that aren't polar, each in its smallest cell. In rev-vdW-DF2's tests of this slab with Cl, CO and an adatom, a finer k-mesh than the energies' moved an energy of adsorption by up to 0.03 eV (1.4%), a wider cell (where the site was the same) by 0.010 eV (0.5%), and more held layers by 0.12 eV (6.2%), where the percentages are of those energies' mean size. Its low work function can bring the program's warning of density in the vacuum, but 7.5 Å more vacuum moved the energies of NH₃, NH₂ and Br by under 0.001 eV (0.1% of their binding). Vibrations are taken on a rigid slab, so by the reduced mass the stretch of a bond to one of its N, other than H's, can be a quarter or more too low.", "method": "Plane-wave PAW DFT. rev-vdW-DF2 made the structures and vibrations, from starts that learned potentials proposed, and r²SCAN+rVV10, optB88-vdW and RPBE are single points on those structures. optB88-vdW is close kin to rev-vdW-DF2, so their agreement shows little, and RPBE has no dispersion, so it binds large fragments too weakly. A star marks what is adsorbed. Each fragment is alone in its cell on a clean face, where a film that grows is crowded and rough. Energies are electronic, with no zero-point energy unless they say so. The slab is Ti60N60, with its lowest 60 atoms held, in a cell of 1.34 nm² by 27.5 Å, with a dipole correction. Its k-mesh is 2×2 shifted for structures and 2×2 shifted for energies, which are extrapolated from a Gaussian smearing of 0.2 eV. Each energy had a search for lower electronic states. rev-vdW-DF2's also tested for a magnet, and the other methods have spin only where it found one. Free molecules and solids were relaxed in rev-vdW-DF2 too, in cells and meshes of their own, and each method has one cutoff for them and the slab. Atoms count as bonded within 1.22 times the sum of their covalent radii plus 0.1 Å, and hollows of different stacking aren't told apart. Wavenumbers are with the slab held still, so by the reduced mass the stretch of a bond to one of its atoms is too low, by up to about half where that atom is much the lighter.", "search": "The learned potential PET-MAD relaxed 112 starts, which were made by docking it at random sites. It then tried 96 changes to the lowest. Another learned potential relaxed 144 more starts. DFT relaxed 4 of the proposed structures.", "known_errors": ["Against 9 binding energies of H, O and small molecules on Ru, Rh and Ir, derived from measurements, the mean absolute error was 0.33 eV (29% of the mean size) in rev-vdW-DF2, 0.49 (43%) in r²SCAN+rVV10, 0.33 (29%) in optB88-vdW and 0.29 (25%) in RPBE. In rev-vdW-DF2, all of them were too strong. RPBE's error is mostly that of NH₃ and two alkanes, which it binds too weakly or not at all. In rev-vdW-DF2, 7 differences between them of over 0.2 eV (0.61 on average) were 25% off, and 100% had the right sign. So rev-vdW-DF2 missed our pass mark (0.2 eV and 25%, with differences under 50% off and 85% right in sign). Trends between faces are barely tested. No measured case had a halogen, a precursor or a large ligand, or was on Mo or a compound.", "In all 26 whole reactions that were checked against tabulated enthalpies (of metal halides, carbonyls and RuO₄), all four methods put the way from the gaseous precursor to the film too far uphill, by a mean 1.6 to 1.9 eV a molecule (47% to 57% of the mean size). Their spread doesn't show this error, and how it's shared among the steps is unknown.", "A random 75 early fragments were searched again, about three times as hard and from another seed. In rev-vdW-DF2 that found a state over 0.1 eV lower (3% of a mean formation energy) in 6 of them, by at most 0.8 eV. The larger ones among them had had about 50 to 65 starts on PET-MAD, where later ones have 112."], "first_starts_that_became_something_else_on_PET-MAD": {"Ti(cyclo[CH(N)CHCHCHCH])(N(CH3)2)2*": 11, "Ti(CH3N(CH3)N)(N(CH3)2)(Cp)*": 8, "Ti(N(CH3)2)CpN* + N(CH3)2*": 3, "Ti(N(CH3)2)2N* + (Cp)*": 2, "others": 1}, "formation_energy_eV": {"reaction": "Ti(solid) + 9 CH4(g) + 3 NH3(g) → Ti(N(CH3)2)2CpN* + 14 H2(g)", "rev-vdW-DF2": 6.05, "r²SCAN+rVV10": 6.59, "optB88-vdW": 5.41, "RPBE": 10.6, "range": "5.19 eV, 72% of their mean size (1.18 eV without RPBE)", "signs": "agree"}, "in_rev-vdW-DF2": {"bonded": "Ti to 1 N and 4 Ti; N to 1 Ti (×3)", "bonds_to_the_slab_Å": {"Ti1–N(s)": [2.0], "Ti1–Ti(s)": [2.79, 2.98, 3.04, 3.15], "N6–Ti(s)": [2.19], "N15–Ti(s)": [2.19], "N30–Ti(s)": [1.84]}, "own_bonds_Å": {"Ti1–N6": 2.19, "C2–N6": 1.47, "N6–C7": 1.47, "Ti1–N15": 2.27, "C11–N15": 1.47, "N15–C16": 1.47, "C20–C22": 1.43, "C22–C24": 1.4, "C24–C26": 1.41, "Ti1–C28": 2.46, "C20–C28": 1.45, "C26–C28": 1.41, "Ti1–N30": 1.78}, "bader_charge_e": -1.2, "bader_charges_e": {"Ti1": 1.8, "C2": 0.31, "N6": -1.15, "C7": 0.3, "C11": 0.3, "N15": -1.14, "C16": 0.3, "C20": -0.27, "C22": -0.08, "C24": -0.05, "C26": -0.04, "C28": -0.22, "N30": -1.17}, "work_function_eV": {"clean": 3.18, "with_it": 3.85}, "d_band_centre_of_the_bonded_atoms_when_clean_eV": 0.79, "largest_move_of_a_slab_atom_Å": 0.39, "wavenumbers_cm-1": "62 77 106 109 133 136 152 165 170 185 195 215 228 244 264 273 279 287 301 306 312 331 340 353 414 426 503 505 585 595 607 646 686 716 753 789 816 833 869 902 916 984 995 1011 1018 1046 1054 1058 1061 1084 1099 1101 1106 1114 1186 1195 1219 1308 1346 1360 1364 1386 1389 1407 1412 1414 1423 1426 1440 1443 1444 1451 1459 2747 2757 2771 2825 2887 2894 2900 2928 3035 3051 3055 3057 3061 3063 3078 3109 3125", "poses_and_their_eV_above_it_on_the_structures_mesh": [["Ti to 1 N and 4 Ti; N to 1 Ti (×3)", 0.0], ["Ti to 1 Ti; N to 1 Ti (×3)", 0.19]], "structure_Å": "Ti1 0.00 0.00 2.08; C2 0.42 3.02 2.73; H3 -0.63 3.02 2.44; H4 0.47 3.01 3.84; H5 0.91 3.98 2.41; N6 1.14 1.87 2.18; C7 2.51 1.95 2.69; H8 3.10 1.08 2.39; H9 2.52 2.00 3.79; H10 3.01 2.88 2.33; C11 -2.46 -1.83 2.78; H12 -3.10 -2.70 2.49; H13 -2.42 -1.85 3.89; H14 -2.92 -0.90 2.46; N15 -1.11 -1.98 2.20; C16 -0.60 -3.24 2.75; H17 0.40 -3.49 2.38; H18 -0.55 -3.22 3.86; H19 -1.29 -4.08 2.49; C20 2.19 -1.54 2.65; H21 1.87 -2.40 2.07; C22 3.57 -1.29 2.94; H23 4.41 -1.63 2.34; C24 3.67 -0.63 4.17; H25 4.59 -0.28 4.64; C26 2.37 -0.46 4.69; H27 2.11 0.01 5.64; C28 1.45 -1.02 3.79; H29 0.43 -1.30 4.07; N30 -1.54 0.89 2.05; Ti(s) 1.16 1.77 -0.01; Ti(s) 1.96 -1.22 -0.06; Ti(s) -1.82 1.03 0.23; Ti(s) -1.06 -1.95 0.01; N(s) 0.07 -0.10 0.09"}, "run_times": ["a search for a fragment's poses with the learned potential PET-MAD (150 atoms): 1,337 s on 16 vCPUs (AMD EPYC).", "relaxations with a learned potential, and not DFT (150 atoms): 43 s on one shared H100.", "rev-vdW-DF2 relaxation of a slab, 5 runs (120 to 150 atoms): 53 to 851 s each on 16 vCPUs (AMD EPYC, Intel Xeon).", "rev-vdW-DF2 single point on a slab, with a search for lower electronic states, 3 runs (120 to 150 atoms): 42 to 694 s each on 16 vCPUs (AMD EPYC).", "r²SCAN+rVV10 single point on a slab, with a search for lower electronic states, 2 runs (120 to 150 atoms): 389 to 413 s each on 16 vCPUs (Intel Xeon).", "optB88-vdW single point on a slab, with a search for lower electronic states, 2 runs (120 to 150 atoms): 58 to 60 s each on 16 vCPUs (AMD EPYC).", "RPBE single point on a slab, with a search for lower electronic states, 2 runs (120 to 150 atoms): 42 to 135 s each on 16 vCPUs (AMD EPYC, Intel Xeon).", "rev-vdW-DF2 force constants of an adsorbate by finite differences in the DFT code, 5 runs (150 atoms): 1,010 to 3,433 s each on 16 vCPUs (AMD EPYC, Intel Xeon)."]}